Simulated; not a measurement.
{"formula": "BaIr2GeB", "space_group": "I4mm", "property": "Bader charges", "method": {"name": "r²SCAN, with Bader's analysis of the density", "program": "our DFT code", "known_error": "In our tests on over 100 crystals, our DFT code's and VASP's mean charges of an element differed by 0.01 e in the median, and by about 0.3 e at most, in perchlorates, where our DFT code's match a calculation with all the electrons."}, "notes": ["A Bader charge is not an oxidation state: in a salt it's usually smaller, and in an alloy it also counts how the atoms share the space.", "Our own script averages the atoms' charges, and gives any maximum of the density on a bond between two like atoms of a non-metal or metalloid to those atoms.", "Electrons between the atoms, as in an electride, count as an atom's unless the density has a maximum there.", "The values leave out spin–orbit coupling."], "values": {"mean_charges_e": {"Ba": 1.29, "Ir": -0.66, "Ge": 0.03, "B": 0.0}, "mean_basin_volumes_Å3": {"Ba": 25.9, "Ir": 20.6, "Ge": 19.9, "B": 10.6}}, "structure": {"cell": {"a": 4.029, "c": 12.04}, "sites": [["Ba", "2a", 0, 0, 0], ["Ir", "4b", 0, 0.5, 0.2328], ["Ge", "2a", 0, 0, 0.3495], ["B", "2a", 0, 0, 0.6789]], "relaxed_in": "r²SCAN", "starting_structure": "a calculated one from the Open Quantum Materials Database"}, "ground_state": {"method": "r²SCAN", "program": "our DFT code", "energy_above_hull_meV_per_atom": 23, "magnetic_order": "none"}, "run_times": {"this_property": ["Our DFT code, r²SCAN single point with Bader charges (5 atoms, 864 k-points): 32 s on 4 vCPUs (Intel Xeon)."]}}